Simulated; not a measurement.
{"step": "Al(C2H5)Cl2* → AlCl2* + C2H5*", "face": "RuAl(110)", "about": "Part of a network of reactions for the thermal atomic layer deposition of RuAl on itself. The slab was cut from the crystal at rev-vdW-DF2's lattice (a = 2.993 Å), and is 6.3 Å thick, with its lowest 50% of atoms held and Al and Ru outermost. In rev-vdW-DF2 its surface energy is 42% above that of the lowest face that was tried, (100), at chemical potentials midway between those of the film's equilibria with its two neighbouring solids. In rev-vdW-DF2's tests of this slab with Cl, CO and an adatom, a finer k-mesh than the energies' moved an energy of adsorption by up to 0.007 eV (0.4%), a wider cell (where the site was the same) by 0.01 eV (0.6%), and more held layers by 0.05 eV (2.7%), where the percentages are of those energies' mean size. The clean slab has no moment in rev-vdW-DF2, but r²SCAN+rVV10 has a magnetic state that is 1 meV an atom lower, which isn't used.", "method": "Plane-wave PAW DFT in our DFT code. rev-vdW-DF2 made the structures and vibrations, from starts that learned potentials proposed, and r²SCAN+rVV10, optB88-vdW and RPBE are single points on those structures. optB88-vdW is close kin to rev-vdW-DF2, so their agreement shows little, and RPBE has no dispersion, so it binds large fragments too weakly. A star marks what is adsorbed. Each fragment is alone in its cell on a clean face, where a film that grows is crowded and rough. Energies are electronic, with no zero-point energy unless they say so. The slab is Al32Ru32, with its lowest 32 atoms held, in a cell of 1.01 nm² by 25 Å, with a dipole correction. Its k-mesh is 2×2 shifted for structures and 3×3 for energies, which are extrapolated from a Gaussian smearing of 0.2 eV. Each energy had a search for lower electronic states. rev-vdW-DF2's also tested for a magnet, and the other methods have spin only where it found one. Wavenumbers are with the slab held still, so by the reduced mass the stretch of a bond to one of its atoms is too low, by up to about half where that atom is much the lighter. Reactants and products are each at their lowest found, and apart, from runs that aren't among those timed here. Free molecules and solids were relaxed in rev-vdW-DF2 too, in cells and meshes of their own, and each method has one cutoff for them and the slab. Atoms count as bonded within 1.22 times the sum of their covalent radii plus 0.1 Å, and hollows of different stacking aren't told apart.", "search": "The learned potential PET-MAD began 18 scans and 40 guesses with the bonds half made, and refined the lowest, which it also tried at 24 other places. Another learned potential climbed from 32 copies of the lowest tops. DFT tried 2 of the lowest paths, and a lower one may exist. Moves between sites and conformers are taken to be faster than the step. One calculator jumped between all these structures, which is the likely cause of any warning on its trajectory's energy.", "known_errors": ["Against 15 barriers of small molecules on Ru, Rh, Ir and NiAl, derived from measurements (three are those of functionals that match molecular beams, one of them RPBE), the mean absolute error was 0.41 eV (46% of the mean size) in rev-vdW-DF2, 0.50 (55%) in r²SCAN+rVV10, 0.35 (39%) in optB88-vdW and 0.16 (18%) in RPBE. On average rev-vdW-DF2 put the 7 from the gas 0.56 eV (77%) too low, the 5 splittings on the surface 0.29 eV (31%) too low and the 3 recombinations 0.28 eV (22%) too high. In rev-vdW-DF2, 29 differences between them of over 0.2 eV (0.87 on average) were 58% off, and 86% had the right sign. So rev-vdW-DF2 missed our pass mark (0.2 eV and 25%, with differences under 50% off and 85% right in sign). RPBE met it. Trends between faces are barely tested. No measured case had a halogen, a precursor or a large ligand, or was on Mo or a silicide.", "In all 26 whole reactions that were checked against tabulated enthalpies (of metal halides, carbonyls and RuO₄), all four methods put the way from the gaseous precursor to the film too far uphill, by a mean 1.6 to 1.9 eV a molecule (47% to 57% of the mean size). Their spread doesn't show this error, and how it's shared among the steps is unknown.", "A random 162 steps were searched again on PET-MAD alone, about three times as hard and from another seed. In rev-vdW-DF2 its top was over 0.1 eV lower (about 14% of a typical barrier) in 24, and that much higher in 11. Only 10 of the lower ones were converged saddles that lead to the products, and those were at most 0.5 eV lower.", "As a test of the program alone, VASP made r²SCAN+rVV10 single points on the same structures for 1099 steps of smaller fragments without spin. Its barriers differed from our DFT code's by a mean 0.004 eV (0.6% of their mean size), and by at most 0.03."], "outcome": "The top is a saddle that was converged on DFT's forces, with a negative curvature along its mode. DFT relaxations from its two sides gave the structures before and after it. Those could stop at 0.05 eV/Å, so either may be a shelf and no true minimum.", "top_above_the_reactants_eV": {"rev-vdW-DF2": 0.41, "r²SCAN+rVV10": 0.43, "optB88-vdW": 0.45, "RPBE": 0.38, "range": "0.07 eV, 17% of their mean size (0.04 eV without RPBE)"}, "top_above_the_free_molecule_eV": {"rev-vdW-DF2": -1.96, "r²SCAN+rVV10": -2.26, "optB88-vdW": -1.9, "RPBE": -0.68, "range": "1.58 eV, 93% of their mean size (0.36 eV without RPBE)", "signs": "agree"}, "reaction_energy_eV": {"rev-vdW-DF2": 0.04, "r²SCAN+rVV10": -0.04, "optB88-vdW": 0.2, "RPBE": 0.07, "range": "0.24 eV, of values near zero (0.24 eV without RPBE)", "signs": "differ"}, "rates": {"about": "By transition-state theory, at kT/h over the highest in free energy of the top and the two sides, with no tunnelling, diffusion or count of equivalent paths. Where two fragments meet, a constant is per site, and is to be multiplied by both coverages. The adsorbate's atoms vibrate harmonically on a rigid slab, with imaginary modes and those under 50 cm⁻¹ raised to that, which understates the entropy of what is loosely bound.", "°C": [200, 300, 400], "forward": {"rev-vdW-DF2_zero_point_change_to_the_top_eV": -0.01, "rev-vdW-DF2_prefactor_over_the_top_at_300_°C_per_s": "6.5e+12", "log10_rate_constant_per_s": {"rev-vdW-DF2": [8.6, 9.3, 9.9], "r²SCAN+rVV10": [8.4, 9.2, 9.7], "optB88-vdW": [8.1, 9.0, 9.6], "RPBE": [8.9, 9.6, 10.1], "range": [0.8, 0.6, 0.5], "range_without_RPBE": [0.5, 0.3, 0.3]}}, "backward": {"rev-vdW-DF2_zero_point_change_to_the_top_eV": 0.03, "rev-vdW-DF2_prefactor_over_the_top_at_300_°C_per_s": "8.4e+12", "log10_rate_constant_per_s": {"rev-vdW-DF2": [8.6, 9.4, 10.0], "r²SCAN+rVV10": [7.5, 8.5, 9.2], "optB88-vdW": [10.0, 10.5, 10.9], "RPBE": [9.3, 10.0, 10.5], "range": [2.5, 2.0, 1.7], "range_without_RPBE": [2.5, 2.0, 1.7]}}, "from_the_gas": {"about": "Of an ideal gas that is trapped at every collision, and then either leaves or takes this step, on 15 sites a nm².", "collisions_per_site_and_s_at_10_Pa": [7200.0, 6500.0, 6000.0], "log10_chance_per_collision": {"rev-vdW-DF2": [0.0, 0.0, 0.0], "r²SCAN+rVV10": [0.0, 0.0, 0.0], "optB88-vdW": [0.0, 0.0, 0.0], "RPBE": [0.0, -0.1, -0.5], "range": [0.0, 0.1, 0.5], "range_without_RPBE": [0.0, 0.0, 0.0]}}}, "in_rev-vdW-DF2": {"apart": {"Al(C2H5)Cl2*": "Al to 1 Al and 2 Ru; Cl to 1 Ru (×2)", "AlCl2*": "Al to 2 Al and 2 Ru; Cl to 1 Ru", "C2H5*": "C to 1 Al and 2 Ru; H to 1 Ru (×2); C to 1 Ru"}, "along_the_path": {"before": {"eV_against_the_top_on_the_structures_mesh": -0.17, "parting_Al1–C2_Å": 1.99, "bonded": "Al to 1 Al and 2 Ru; Cl to 1 Al; Cl to 1 Ru"}, "top": {"eV_against_the_top_on_the_structures_mesh": 0.0, "parting_Al1–C2_Å": 2.32, "bonded": "Al to 1 Al and 2 Ru; C to 1 Ru; Cl to 1 Ru"}, "after": {"eV_against_the_top_on_the_structures_mesh": -0.24, "parting_Al1–C2_Å": 2.95, "bonded": "Al to 1 Al and 2 Ru; C to 2 Ru; H to 1 Ru; Cl to 1 Ru"}}, "at_the_top": {"bonds_to_the_slab_Å": {"Al1–Ru(s)": [2.41, 2.7], "Al1–Al(s)": [2.71], "C2–Ru(s)": [2.31], "Cl10–Ru(s)": [2.63]}, "own_bonds_Å": {"Al1–C2": 2.32, "C2–C5": 1.54, "Al1–Cl9": 2.15, "Al1–Cl10": 2.23}, "bader_charge_e": 0.1, "bader_charges_e": {"Al1": 2.05, "C2": -0.43, "C5": 0.01, "Cl9": -0.8, "Cl10": -0.73}, "work_function_eV": {"clean": 4.91, "with_it": 5.04}, "d_band_centre_of_the_bonded_atoms_when_clean_eV": -0.83, "largest_move_of_a_slab_atom_Å": 0.21, "wavenumbers_cm-1": "110i 41 53 66 85 104 141 150 166 191 245 253 363 404 480 543 870 941 970 1149 1195 1356 1370 1424 1428 2579 2890 2902 2949 2974", "structure_Å": "Al1 0.00 0.00 2.08; C2 1.89 1.33 2.31; H3 1.14 1.80 2.97; H4 2.48 2.24 2.02; C5 2.81 0.42 3.14; H6 3.17 0.95 4.04; H7 2.31 -0.50 3.48; H8 3.68 0.09 2.56; Cl9 -1.34 0.97 3.46; Cl10 -0.09 -2.15 2.65; Al(s) -1.43 0.74 -0.10; Ru(s) 1.21 0.80 0.16; Ru(s) -0.63 -1.74 0.12"}}, "notes": ["No barrier was sought between the gas and its adsorbed state."], "run_times": ["a search for a fragment's poses with the learned potential PET-MAD (74 atoms): 470 s on 16 vCPUs (AMD EPYC).", "a search for a step's saddles with the learned potential PET-MAD (74 atoms): 361 s on 16 vCPUs (AMD EPYC).", "rev-vdW-DF2 search for a saddle and its ends in our DFT code, with the learned potential PET-MAD choosing the steps (74 atoms): 466 s on 16 vCPUs (Intel Xeon).", "rev-vdW-DF2 relaxation of a slab in our DFT code (64 atoms): 22 s on 16 vCPUs (AMD EPYC).", "rev-vdW-DF2 single point on a slab in our DFT code, with a search for lower electronic states, 3 runs (64 to 74 atoms): 15 to 615 s each on 16 vCPUs (AMD EPYC, Intel Xeon).", "r²SCAN+rVV10 single point on a slab in our DFT code, with a search for lower electronic states, 2 runs (64 to 74 atoms): 196 to 202 s each on 16 vCPUs (Intel Xeon).", "optB88-vdW single point on a slab in our DFT code, with a search for lower electronic states, 2 runs (64 to 74 atoms): 29 to 79 s each on 16 vCPUs (AMD EPYC, Intel Xeon).", "RPBE single point on a slab in our DFT code, with a search for lower electronic states, 2 runs (64 to 74 atoms): 24 to 70 s each on 16 vCPUs (AMD EPYC, Intel Xeon).", "searches for saddles and their ends with a learned potential, and not DFT (74 atoms): 21 s on one shared H100.", "rev-vdW-DF2 force constants of an adsorbate by finite differences in our DFT code, 2 runs (74 atoms): 424 to 428 s each on 16 vCPUs (AMD EPYC, Intel Xeon)."]}